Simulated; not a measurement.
{"series": "The ions of Fe(PF3)ₙ, in the gas", "what_changes": "the number of PF3 ligands, n", "about": "These values are gathered from the members' own records, and the series may have further members that aren't given here. A pair of members is compared in the methods that have both. The methods disagree on it if two put it in opposite orders, each by more than any stated margin, and it's otherwise too close to tell if one is within that margin. Signs are counted likewise. A percentage is null where the mean size is within the margin. Agreement between methods doesn't show that they're right.", "quantities": [{"quantity": "the vertical ionisation energy, in eV", "methods_and_checks": ["Single points in PySCF, in a triple-zeta basis with diffuse functions (quadruple zeta for CCSD(T)), on ωB97X-D3(BJ) structures, with a shared spin–orbit shift and, unless the value is vertical, zero-point energy. A member may never have been made. The check that follows covers only the members that are marked as within it. On 24 measured vertical ionisation energies of transition metals' compounds (d⁰ and d¹⁰ halides and oxides, metallocenes and two carbonyls), ωB97M-V is off by a mean of 0.22 eV (2.3%), which passes the limit of 5% that was set beforehand, as do its trends."], "members": [{"member": "Fe(PF3)", "note": "The methods disagree on the form of Fe(PF3): another is lower in ωB97M-V, by up to 0.23 eV. The methods disagree on the spin of Fe(PF3): the triplet is lower in ωB97M-V, by up to 0.07 eV. The relaxed Fe(PF3) is taken as the quintet in every method.", "ωB97M-V": 6.41, "PBE0-D3(BJ)": 6.71, "r²SCAN-D4": 6.96, "B2GP-PLYP-D3(BJ)": 6.66, "CCSD(T)": 6.72}, {"member": "Fe(PF3)2", "note": "In the reference determinant of B2GP-PLYP-D3(BJ), Fe(PF3)2 is a mixture of spins (⟨S²⟩ is 2.62, against 2.00 for a pure triplet), which makes B2GP-PLYP-D3(BJ) less sure.", "ωB97M-V": 7.38, "PBE0-D3(BJ)": 7.44, "r²SCAN-D4": 7.77, "B2GP-PLYP-D3(BJ)": 7.42}, {"member": "Fe(PF3)3", "note": "In the reference determinant of B2GP-PLYP-D3(BJ), Fe(PF3)3 is a mixture of spins (⟨S²⟩ is 2.69, against 2.00 for a pure triplet), which makes B2GP-PLYP-D3(BJ) less sure.", "ωB97M-V": 8.23, "PBE0-D3(BJ)": 8.29, "r²SCAN-D4": 8.58, "B2GP-PLYP-D3(BJ)": 8.33}], "agreement": {"margin": 0.05, "all methods": {"on_each_member's_sign": {"agree": 3, "disagree": 0}, "on_each_pair's_order": {"agree": 3, "disagree": 0}}, "PBE0-D3(BJ) against ωB97M-V": {"on_each_member's_sign": {"agree": 3, "disagree": 0}, "on_each_pair's_order": {"agree": 3, "disagree": 0}, "mean_difference": 0.14, "mean_absolute_difference_as_percent_of_the_mean_size": 1.9, "mean_absolute_difference_in_changes_between_members_as_percent_of_their_mean_size": 13.2}, "r²SCAN-D4 against ωB97M-V": {"on_each_member's_sign": {"agree": 3, "disagree": 0}, "on_each_pair's_order": {"agree": 3, "disagree": 0}, "mean_difference": 0.43, "mean_absolute_difference_as_percent_of_the_mean_size": 5.9, "mean_absolute_difference_in_changes_between_members_as_percent_of_their_mean_size": 11.0}, "B2GP-PLYP-D3(BJ) against ωB97M-V": {"on_each_member's_sign": {"agree": 3, "disagree": 0}, "on_each_pair's_order": {"agree": 3, "disagree": 0}, "mean_difference": 0.13, "mean_absolute_difference_as_percent_of_the_mean_size": 1.8, "mean_absolute_difference_in_changes_between_members_as_percent_of_their_mean_size": 11.5}}}, {"quantity": "the adiabatic ionisation energy, in eV", "methods_and_checks": ["Single points in PySCF, in a triple-zeta basis with diffuse functions (quadruple zeta for CCSD(T)), on ωB97X-D3(BJ) structures, with a shared spin–orbit shift and, unless the value is vertical, zero-point energy. A member may never have been made. Each ion has the lowest form that any start reached. Other isomers weren't searched for, and may lie lower. The check that follows covers only the members that are marked as within it. On 23 measured adiabatic ionisation energies of transition metals' compounds (small oxides, carbonyls, Cp compounds and three monofluorides), ωB97M-V is off by a mean of 0.22 eV (2.9%), which passes the limit of 5% that was set beforehand, as do its trends."], "members": [{"member": "Fe(PF3)", "note": "The methods disagree on the form of Fe(PF3): another is lower in ωB97M-V, by up to 0.23 eV. The methods disagree on the spin of Fe(PF3): the triplet is lower in ωB97M-V, by up to 0.07 eV. The relaxed Fe(PF3) is taken as the quintet in every method.", "PBE0-D3(BJ)": 6.58, "r²SCAN-D4": 6.86, "B2GP-PLYP-D3(BJ)": 6.52, "CCSD(T)": 6.58}, {"member": "Fe(PF3)2", "note": "In the reference determinant of B2GP-PLYP-D3(BJ), Fe(PF3)2 is a mixture of spins (⟨S²⟩ is 2.62, against 2.00 for a pure triplet), which makes B2GP-PLYP-D3(BJ) less sure.", "ωB97M-V": 6.12, "PBE0-D3(BJ)": 6.17, "r²SCAN-D4": 6.71, "B2GP-PLYP-D3(BJ)": 6.11}, {"member": "Fe(PF3)3", "note": "In the reference determinant of B2GP-PLYP-D3(BJ), Fe(PF3)3 is a mixture of spins (⟨S²⟩ is 2.69, against 2.00 for a pure triplet), which makes B2GP-PLYP-D3(BJ) less sure.", "ωB97M-V": 6.83, "PBE0-D3(BJ)": 6.96, "r²SCAN-D4": 7.53, "B2GP-PLYP-D3(BJ)": 6.99}]}, {"quantity": "the adiabatic electron affinity, in eV", "methods_and_checks": ["Single points in PySCF, in a triple-zeta basis with diffuse functions (quadruple zeta for CCSD(T)), on ωB97X-D3(BJ) structures, with a shared spin–orbit shift and, unless the value is vertical, zero-point energy. A member may never have been made. Each ion has the lowest form that any start reached. Other isomers weren't searched for, and may lie lower. The check that follows covers only the members that are marked as within it. On 36 measured adiabatic electron affinities of transition metals' compounds (mostly oxides and carbonyls, with only two halides), ωB97M-V is off by a mean of 0.20 eV (9.8%), which passes the limit of 12% that was set beforehand, as do its trends."], "members": [{"member": "Fe(PF3)", "note": "The methods disagree on the form of Fe(PF3): another is lower in ωB97M-V, by up to 0.23 eV. The methods disagree on the spin of Fe(PF3): the triplet is lower in ωB97M-V, by up to 0.07 eV. The relaxed Fe(PF3) is taken as the quintet in every method. Its own record has more doubts.", "PBE0-D3(BJ)": 0.92, "r²SCAN-D4": 1.02, "B2GP-PLYP-D3(BJ)": 0.86, "CCSD(T)": 1.39}, {"member": "Fe(PF3)2", "note": "In the reference determinant of B2GP-PLYP-D3(BJ), Fe(PF3)2 is a mixture of spins (⟨S²⟩ is 2.62, against 2.00 for a pure triplet), which makes B2GP-PLYP-D3(BJ) less sure. In the reference determinant of B2GP-PLYP-D3(BJ), Fe(PF3)2⁻ is a mixture of spins (⟨S²⟩ is 4.76, against 3.75 for a pure quartet), which makes B2GP-PLYP-D3(BJ) less sure.", "ωB97M-V": 1.41, "PBE0-D3(BJ)": 1.64, "r²SCAN-D4": 1.76, "B2GP-PLYP-D3(BJ)": 1.23}, {"member": "Fe(PF3)3", "note": "In the reference determinant of B2GP-PLYP-D3(BJ), Fe(PF3)3 is a mixture of spins (⟨S²⟩ is 2.69, against 2.00 for a pure triplet), which makes B2GP-PLYP-D3(BJ) less sure. The doublet of Fe(PF3)3⁻ lies too close to its quartet to be sure of its spin. Its own record has more doubts.", "ωB97M-V": 1.82, "PBE0-D3(BJ)": 1.98, "r²SCAN-D4": 2.12, "B2GP-PLYP-D3(BJ)": 2.24}]}, {"quantity": "the peak of the total cross section for ionisation by electrons, in Å²", "methods_and_checks": ["The binary-encounter-Bethe (BEB) model, on PySCF's Hartree–Fock orbitals with its threshold moved to DFT's ionisation energy, or on G₀W₀'s levels from ωB97X-D3(BJ). Both have core potentials beyond Ne. On 1 measured peak cross section of a transition metal's compound, BEB on Hartree–Fock's levels is off by 0.30 Å² (2.0%), but that is too few to judge."], "members": [{"member": "Fe(PF3)", "note": "The methods disagree on the spin of Fe(PF3): the triplet is lower in ωB97M-V, by up to 0.07 eV. The relaxed Fe(PF3) is taken as the quintet in every method. The methods disagree on the form of Fe(PF3): another is lower in ωB97M-V, by up to 0.23 eV.", "BEB on Hartree–Fock's levels": 8.93, "BEB on G₀W₀'s levels": 10.8}, {"member": "Fe(PF3)2", "note": "Hartree–Fock's electronic state is only partly like DFT's, so the sum on its levels is rougher than usual. In the reference determinant of B2GP-PLYP-D3(BJ), Fe(PF3)2 is a mixture of spins (⟨S²⟩ is 2.62, against 2.00 for a pure triplet), which makes B2GP-PLYP-D3(BJ) less sure.", "BEB on Hartree–Fock's levels": 13.4, "BEB on G₀W₀'s levels": 17.2}, {"member": "Fe(PF3)3", "note": "In the reference determinant of B2GP-PLYP-D3(BJ), Fe(PF3)3 is a mixture of spins (⟨S²⟩ is 2.69, against 2.00 for a pure triplet), which makes B2GP-PLYP-D3(BJ) less sure.", "BEB on Hartree–Fock's levels": 17.9, "BEB on G₀W₀'s levels": 22.3}], "agreement": {"BEB on G₀W₀'s levels against BEB on Hartree–Fock's levels": {"on_each_member's_sign": {"agree": 3, "disagree": 0}, "on_each_pair's_order": {"agree": 3, "disagree": 0}, "mean_difference": 3.36, "mean_absolute_difference_as_percent_of_the_mean_size": 25.0, "mean_absolute_difference_in_changes_between_members_as_percent_of_their_mean_size": 28.2}}}, {"quantity": "the mean static electronic polarisability, in Å³", "methods_and_checks": ["ωB97M-V without its VV10 term, in PySCF, with all electrons in x2c-TZVPPall and diffuse functions. The polarisability is the electronic part alone, from the dipole in small static fields. The check that follows covers only the members that are marked as within it. On 16 measured polarisabilities (of hydrides, halides, three metallocenes and OsO4), ωB97M-V is off by a mean of 0.31 Å³ (3.6%), which passes the limit of 6% that was set beforehand, as do its trends."], "members": [{"member": "Fe(PF3)", "note": "The methods disagree on the spin of Fe(PF3): the triplet is lower in ωB97M-V, by up to 0.07 eV. The relaxed Fe(PF3) is taken as the quintet in every method. The methods disagree on the form of Fe(PF3): another is lower in ωB97M-V, by up to 0.23 eV.", "ωB97M-V": 13.3}, {"member": "Fe(PF3)2", "note": "In the reference determinant of B2GP-PLYP-D3(BJ), Fe(PF3)2 is a mixture of spins (⟨S²⟩ is 2.62, against 2.00 for a pure triplet), which makes B2GP-PLYP-D3(BJ) less sure.", "ωB97M-V": 12.0}, {"member": "Fe(PF3)3", "note": "In the reference determinant of B2GP-PLYP-D3(BJ), Fe(PF3)3 is a mixture of spins (⟨S²⟩ is 2.69, against 2.00 for a pure triplet), which makes B2GP-PLYP-D3(BJ) less sure.", "ωB97M-V": 15.3}]}]}